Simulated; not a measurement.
{"formula": "Ti2VO2(PO4)2", "space_group": "P2_1/c", "property": "altermagnetism and spin splitting", "method": {"name": "r²SCAN+U (U = 1.4 eV on Ti and 1 eV on V)", "program": "dft", "known_error": "Its classing of a given order agreed with a second analysis for all 137 antiferromagnets in our tests, and r²SCAN overstated the largest splitting by 40% in the one metal that we set against photoemission (Yang et al., arXiv:2405.12575)."}, "notes": ["These values belong to the calculated collinear order, which may well not be the real one, and another order would have others.", "In the calculated order, spins are opposed in all of the V–V pairs at 5.22 Å and in none at 7.33 Å. The real crystal's pattern can be another.", "The remaining notes are on the crystal's structure and ground state.", "In our tests on oxides, the gap in r²SCAN with a U missed measured ones by 0.5 eV on average, and was about as often too wide as too narrow.", "r²SCAN+U can choose the wrong magnetic order, or give one to a crystal that really has none."], "caution": "Some of these results are doubtful; see the notes after them.", "values": {"is_altermagnet": true, "largest_spin_moment_within_a_sphere_μB": 2.13, "wave_type": "d", "mean_splitting_in_the_top_1_eV_of_filled_states_eV": 0.003, "mean_splitting_in_the_bottom_1_eV_of_empty_states_eV": 0.016, "largest_splitting_in_those_filled_states_eV": 0.013, "is_clearly_below_other_sorts_of_order": false, "best_other_order_less_best_altermagnet_meV_per_magnetic_atom": 0.0}, "structure": {"cell": {"a": 7.377, "b": 7.442, "c": 7.334, "beta": 119.29}, "sites": [["Ti", "4e", 0.2658, 0.2239, 0.7901], ["V", "2a", 0, 0, 0], ["P", "4e", 0.2476, 0.6221, 0.9982], ["O", "4e", 0.0589, 0.7482, 0.909], ["O", "4e", 0.2224, 0.0041, 0.3201], ["O", "4e", 0.2309, 0.1621, 1.0026], ["O", "4e", 0.2598, 0.5101, 0.1786], ["O", "4e", 0.4419, 0.7374, 0.0744]], "relaxed_in": "r²SCAN+U (U = 1.4 eV on Ti and 1 eV on V)", "starting_structure": "a guess, made by putting other elements into another crystal's structure, and relaxing or resizing it with learned potentials"}, "ground_state": {"method": "r²SCAN+U", "program": "dft", "energy_above_hull_meV_per_atom": 0, "magnetic_order": "antiferromagnetic", "kind_of_order_is_decided_in_this_method": false}, "notes_on_the_results": {"notes": ["It is an altermagnet, of d-wave type. No translation or inversion takes one spin's atoms to the other's, but a twofold screw rotation does. So the two spins' bands are split, with a sign that changes across two surfaces through Γ. Of the orders that were searched, the best that isn't an altermagnet lies within 1 meV per V of it, which is too close to rank. That compares the best order of each sort on the structure and k-points of the search's rougher runs, and so leaves out what each gains by relaxing. The two oppose about the same shares of the near pairs of spins, so a list of orders by those shares may show them as one. An order that alternates from cell to cell is no altermagnet. For each of the 7 distinct ways to double the cell, the one that is most like this order was also run, with no atom moved from this order's own relaxed structure. The lowest of those, which alternates across the (100) planes, lies within 1 meV per V of it, which is too close to rank. The energy that is given for the best other order counts the lowest of the doubled cells too.", "The splittings leave out spin–orbit coupling, and are between each band and the same band of the other spin at its k-point. A mean splitting is over a mesh of 251 k-points that is skewed to keep off the planes where symmetry allows no splitting. The largest splitting found in the top 1 eV of the filled states is 0.013 eV, between −0.33 and −0.31 eV from the valence top, at a point near k = (0.2, 0.22, −0.15). Bands are paired in order of energy, which understates a splitting where they cross. Here k is in the reciprocal axes of the conventional cell.", "The remaining notes are on the crystal's structure and ground state.", "The magnetic order is undecided, since the lowest states are too close to rank with confidence.", "The gap depends on the order: in r²SCAN+U and on the same k-points, another state, with a net moment of 3.0 μB per formula unit, has a gap that is 0.06 eV narrower."]}, "run_times": {"this_property": ["r²SCAN+U single point with band energies (30 atoms, 5×5×5 k-mesh, bands at 125 k-points, spin-polarised): 71 s on 16 vCPUs (AMD EPYC).", "r²SCAN+U single point, 8 runs (spin-polarised): from 24 s (30 atoms, 64 k-points) to 54 s (60 atoms, 32 k-points) on 16 vCPUs (AMD EPYC), summing to 5.5 min.", "Together these used 1.8 vCPU-hours."]}}